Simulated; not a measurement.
{"formula": "TaO(PO4)", "space_group": "Pnma", "property": "dielectric response", "method": {"name": "r²SCAN perturbation theory, at 0 K", "program": "dft", "known_error": "In our tests against measurements, in r²SCAN, electronic permittivities under 5, in transition metals' compounds, were typically 10% off (4 crystals)."}, "notes": ["The indices and the reflectance, at normal incidence, hold well below the gap and above the vibrations, and the polarisability is by Clausius and Mossotti's relation. A single permittivity is a mean over directions, and the single index and the reflectance follow from the mean electronic permittivity. The principal indices are listed lowest first, and the birefringence is their spread.", "Tensors have x along a and y in the plane of a and b, and a Born tensor is that of the atom at its site's listed position, with a row for each direction of the field. An element's sites are numbered in the structure's order.", "The listed frequencies are harmonic, at Γ and transverse, with each degenerate set given once, and a negative one is imaginary. Stability away from Γ wasn't calculated.", "The values leave out spin–orbit coupling.", "The remaining notes are on the crystal's structure and ground state.", "In a wide-gap oxide of Ti, V, Nb, Ta, Mo or W, the gap in r²SCAN is typically 0 to 15% below the measured edge of absorption, by our tests."], "structure": {"cell": {"a": 11.329, "b": 5.366, "c": 6.721}, "sites": [["Ta", "4c", 0.0625, 0.25, 0.1684], ["P", "4c", 0.346, 0.25, 0.9724], ["O", "4a", 0, 0, 0], ["O", "4c", 0.215, 0.25, 0.0295], ["O", "4c", 0.4186, 0.25, 0.1647], ["O", "8d", 0.1278, 0.5155, 0.3533]], "relaxed_in": "r²SCAN", "starting_structure": "a calculated one from the Materials Project"}, "values": {"static_permittivity": null, "electronic_permittivity": 3.41, "ionic_permittivity": null, "refractive_index": 1.85, "principal_refractive_indices": [1.81, 1.84, 1.893], "birefringence": 0.083, "reflectance_below_the_gap": 0.089, "electronic_polarisability_Å3_per_formula_unit": 10.9, "static_permittivity_tensor": null, "electronic_permittivity_tensor": [[3.27, 0, 0], [0, 3.58, 0], [0, 0, 3.39]], "born_charges_e": [{"site": "Ta", "mean": 7.59, "tensor": [[6.8, 0, 0.21], [0, 8.5, 0], [0.16, 0, 7.48]]}, {"site": "P", "mean": 4.98, "tensor": [[5.33, 0, -0.13], [0, 4.55, 0], [-0.25, 0, 5.06]]}, {"site": "O1", "mean": -3.0, "tensor": [[-1.68, -1.28, -1.16], [-1.71, -4.44, -2.72], [-1.17, -2.07, -2.89]]}, {"site": "O2", "mean": -2.48, "tensor": [[-4.65, 0, 1.42], [0, -1.15, 0], [1.22, 0, -1.65]]}, {"site": "O3", "mean": -2.35, "tensor": [[-2.79, 0, -1.55], [0, -1.14, 0], [-1.9, 0, -3.13]]}, {"site": "O4", "mean": -2.36, "tensor": [[-1.5, -0.75, -0.6], [-0.73, -3.16, -1.5], [-0.63, -1.61, -2.44]]}], "infrared_active_frequencies_cm-1": [-27, 85, 172, 176, 185, 207, 214, 223, 228, 243, 271, 289, 300, 304, 345, 356, 362, 365, 427, 430, 580, 585, 592, 598, 616, 636, 821, 840, 996, 1009, 1043, 1104, 1112, 1186, 1209], "permittivity_that_each_adds": null, "other_optical_frequencies_cm-1": [-47, 58, 62, 73, 112, 115, 120, 142, 158, 161, 184, 191, 204, 211, 226, 242, 249, 262, 270, 274, 295, 297, 325, 361, 382, 409, 418, 423, 424, 580, 585, 589, 590, 596, 606, 614, 639, 995, 1021, 1028, 1046, 1046, 1048, 1108, 1138, 1240], "highest_polar_longitudinal_frequency_cm-1": 1251}, "ground_state": {"method": "r²SCAN", "program": "dft", "energy_above_hull_meV_per_atom": 0, "magnetic_order": "none"}, "notes_on_the_results": {"notes": ["The static permittivity is too unsure to count as a result. A vibration at Γ is imaginary, at 47i cm⁻¹, so in r²SCAN the crystal would distort, unless zero-point motion or heat holds it. The ions' response holds only at a minimum. Moving the atoms along the vibration at 47i cm⁻¹ would lower the space group to P2_12_12_1. From the electrons and the real vibrations alone, the static permittivity would be 11.3 along a, 21.9 along b and 13.6 along c, with a mean of 15.6.", "The lowest optical vibration's kinetic energy is 93% O, and the highest one's 69% O and 31% P.", "By site, the lowest vibration's kinetic energy is 63% O4 and 27% O1.", "The structure's symmetry forbids piezoelectricity.", "The remaining notes are on the crystal's structure and ground state.", "The crystal's relaxation began in space group P2_1/m with 28 atoms in the primitive cell, and ended within 0.03 Å of the higher symmetry of space group Pnma."]}, "run_times": {"this_property": ["r²SCAN DFPT Γ-point phonons, permittivity and Born charges with their ground state (28 atoms, 24 k-points, 192-point k-mesh for the field's response in a reduced basis): 13 min on 16 vCPUs (AMD EPYC)."]}}